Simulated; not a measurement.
{"fragment": "Mo(C2H5)F2", "formula": "MoC2H5F2", "face": "Mo(110)", "about": "Part of a network of reactions for the thermal atomic layer deposition of Mo on itself. The slab was cut from the crystal at rev-vdW-DF2's lattice (a = 3.149 Å), and is 6.7 Å thick, with its lowest 50% of atoms held. In rev-vdW-DF2's tests of this slab with Cl, CO and an adatom, a finer k-mesh than the energies' moved an energy of adsorption by up to 0.03 eV (1.5%), a wider cell (where the site was the same) by 0.02 eV (0.8%), and more held layers by 0.02 eV (0.9%), where the percentages are of those energies' mean size. ", "method": "Plane-wave PAW DFT. rev-vdW-DF2 made the structures and vibrations, from starts that learned potentials proposed, and r²SCAN+rVV10, optB88-vdW and RPBE are single points on those structures. optB88-vdW is close kin to rev-vdW-DF2, so their agreement shows little, and RPBE has no dispersion, so it binds large fragments too weakly. A star marks what is adsorbed. Each fragment is alone in its cell on a clean face, where a film that grows is crowded and rough. Energies are electronic, with no zero-point energy unless they say so. The slab is Mo64, with its lowest 32 atoms held, in a cell of 1.12 nm² by 25 Å, with a dipole correction. Its k-mesh is 2×2 shifted for structures and 3×3 for energies, which are extrapolated from a Gaussian smearing of 0.2 eV. Each energy had a search for lower electronic states. rev-vdW-DF2's also tested for a magnet, and the other methods have spin only where it found one. Free molecules and solids were relaxed in rev-vdW-DF2 too, in cells and meshes of their own, and each method has one cutoff for them and the slab. Atoms count as bonded within 1.22 times the sum of their covalent radii plus 0.1 Å, and hollows of different stacking aren't told apart. Wavenumbers are with the slab held still, so by the reduced mass the stretch of a bond to one of its atoms is too low, by up to about half where that atom is much the lighter.", "search": "The learned potential PET-MAD relaxed 112 starts, which were made by docking it at random sites. It then tried 96 changes to the lowest. Another learned potential relaxed 144 more starts. DFT relaxed 5 of the proposed structures.", "known_errors": ["Against 9 binding energies of H, O and small molecules on Ru, Rh and Ir, derived from measurements, the mean absolute error was 0.33 eV (29% of the mean size) in rev-vdW-DF2, 0.49 (43%) in r²SCAN+rVV10, 0.33 (29%) in optB88-vdW and 0.29 (25%) in RPBE. In rev-vdW-DF2, all of them were too strong. RPBE's error is mostly that of NH₃ and two alkanes, which it binds too weakly or not at all. In rev-vdW-DF2, 7 differences between them of over 0.2 eV (0.61 on average) were 25% off, and 100% had the right sign. So rev-vdW-DF2 missed our pass mark (0.2 eV and 25%, with differences under 50% off and 85% right in sign). Trends between faces are barely tested. No measured case had a halogen, a precursor or a large ligand, or was on Mo or a compound.", "In all 26 whole reactions that were checked against tabulated enthalpies (of metal halides, carbonyls and RuO₄), all four methods put the way from the gaseous precursor to the film too far uphill, by a mean 1.6 to 1.9 eV a molecule (47% to 57% of the mean size). Their spread doesn't show this error, and how it's shared among the steps is unknown.", "A random 75 early fragments were searched again, about three times as hard and from another seed. In rev-vdW-DF2 that found a state over 0.1 eV lower (3% of a mean formation energy) in 6 of them, by at most 0.8 eV. The larger ones among them had had about 50 to 65 starts on PET-MAD, where later ones have 112."], "first_starts_that_became_something_else_on_PET-MAD": {"Mo(C2H5)F* + F*": 19, "MoF2* + C2H5*": 5, "MoH(C2H4)F2*": 1}, "formation_energy_eV": {"reaction": "Mo(solid) + 2 CH4(g) + 2 HF(g) → Mo(C2H5)F2* + 2.5 H2(g)", "rev-vdW-DF2": -0.8, "r²SCAN+rVV10": -0.98, "optB88-vdW": -1.03, "RPBE": 0.32, "range": "1.35 eV, 173% of their mean size (0.23 eV without RPBE)", "signs": "differ, but only by RPBE's"}, "in_rev-vdW-DF2": {"bonded": "Mo to 4 Mo; C to 1 Mo; H to 1 Mo; F to 1 Mo", "bonds_to_the_slab_Å": {"Mo1–Mo(s)": [2.47, 2.62, 2.86, 2.86], "C2–Mo(s)": [2.35], "H4–Mo(s)": [1.97], "F10–Mo(s)": [2.08]}, "own_bonds_Å": {"Mo1–C2": 2.21, "C2–H4": 1.17, "C2–C5": 1.53, "Mo1–F9": 1.93, "Mo1–F10": 2.13}, "bader_charge_e": -0.72, "bader_charges_e": {"Mo1": 1.02, "C2": -0.41, "C5": 0.02, "F9": -0.64, "F10": -0.69}, "work_function_eV": {"clean": 4.84, "with_it": 5.23}, "d_band_centre_of_the_bonded_atoms_when_clean_eV": -0.21, "largest_move_of_a_slab_atom_Å": 0.19, "wavenumbers_cm-1": "43 72 87 125 136 149 157 177 196 248 291 347 424 434 565 593 885 962 978 1130 1217 1343 1400 1428 1439 2187 2898 2942 2958 2995", "poses_and_their_eV_above_it_on_the_structures_mesh": [["Mo to 4 Mo; C to 1 Mo; H to 1 Mo; F to 1 Mo", 0.0], ["Mo to 4 Mo; C to 2 Mo; H to 1 Mo (×2); F to 1 Mo (×2)", 0.3], ["Mo to 4 Mo; C to 1 Mo; H to 1 Mo; F to 1 Mo", 0.39], ["Mo to 3 Mo; C to 1 Mo; H to 1 Mo; F to 2 Mo", 0.53]], "structure_Å": "Mo1 0.00 0.00 1.98; C2 1.86 -1.06 2.53; H3 1.42 -1.87 3.13; H4 2.66 -1.66 1.92; C5 2.67 -0.11 3.42; H6 3.46 -0.66 3.97; H7 2.02 0.36 4.18; H8 3.15 0.69 2.84; F9 -0.43 -0.36 3.83; F10 -1.63 1.34 2.22; Mo(s) 1.89 -1.18 0.18; Mo(s) 1.03 1.39 0.01; Mo(s) -0.84 -1.26 0.03; Mo(s) -1.70 1.37 0.14"}, "run_times": ["a search for a fragment's poses with the learned potential PET-MAD (74 atoms): 726 s on 16 vCPUs (Intel Xeon).", "relaxations with a learned potential, and not DFT (74 atoms): 24 s on one shared H100.", "rev-vdW-DF2 relaxation of a slab, 6 runs (64 to 74 atoms): 29 to 749 s each on 16 vCPUs (AMD EPYC, Intel Xeon).", "rev-vdW-DF2 single point on a slab, with a search for lower electronic states, 3 runs (64 to 74 atoms): 20 to 485 s each on 16 vCPUs (AMD EPYC, Intel Xeon).", "r²SCAN+rVV10 single point on a slab, with a search for lower electronic states, 2 runs (64 to 74 atoms): 166 to 303 s each on 16 vCPUs (AMD EPYC, Intel Xeon).", "optB88-vdW single point on a slab, with a search for lower electronic states, 2 runs (64 to 74 atoms): 41 to 61 s each on 16 vCPUs (AMD EPYC).", "RPBE single point on a slab, with a search for lower electronic states, 2 runs (64 to 74 atoms): 45 to 223 s each on 16 vCPUs (AMD EPYC, Intel Xeon).", "rev-vdW-DF2 force constants of an adsorbate by finite differences in the DFT code, 2 runs (74 atoms): 516 to 726 s each on 16 vCPUs (AMD EPYC, Intel Xeon)."]}